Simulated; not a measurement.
{"formula": "RbTlCo2Br8", "space_group": "P-1", "property": "band gap", "method": {"name": "HSE06, without phonons or spin–orbit coupling, but for the values that name the coupling", "program": "our DFT code", "known_error": "In our tests on 44 magnetic insulators of 3d metals, HSE06 missed the measured gap, mostly an edge of absorption, by 0.7 eV on average, and was usually too wide."}, "notes": ["Whether the gap is direct is judged in the zone of the magnetic cell, which is twice as large as the crystal's primitive cell and folds its bands.", "That is with the moments along c, and is only an estimate, since a magnet's band edges may be other states in the two methods.", "The remaining notes are on the crystal's structure and ground state.", "r²SCAN+U+rVV10 can choose the wrong magnetic order, or give one to a crystal that really has none.", "With a U, an order of the d orbitals can distort a crystal far more than it really does."], "values": {"band_gap_eV": 1.75, "gap_type": "direct", "least_direct_gap_eV": 1.75, "band_gap_with_spin_orbit_eV": 1.73, "sizes_of_the_largest_moments_within_atomic_spheres_μB": {"Co": 2.86, "Br": 0.17}}, "structure": {"cell": {"a": 6.82, "b": 6.972, "c": 10.251, "alpha": 71.32, "beta": 70.61, "gamma": 61.74}, "sites": [["Rb", "1a", 0, 0, 0], ["Tl", "1h", 0.5, 0.5, 0.5], ["Co", "2i", 0.2693, 0.2529, 0.2255], ["Br", "2i", 0.0359, 0.4359, 0.6952], ["Br", "2i", 0.1815, 0.9444, 0.312], ["Br", "2i", 0.336, 0.3373, 0.9823], ["Br", "2i", 0.4141, 0.8428, 0.6887]], "relaxed_in": "r²SCAN+U+rVV10 (U = 2.3 eV on Co)", "starting_structure": "a calculated one from the Alexandria database"}, "ground_state": {"method": "r²SCAN+U+rVV10", "program": "our DFT code", "energy_above_hull_meV_per_atom": 161, "band_gap_eV": 1.03, "band_gap_with_spin_orbit_eV": 1.01, "magnetic_order": "antiferromagnetic"}, "repeats": [{"of": "a hybrid functional", "report": ["VASP repeated HSE06 on the ground state's structure, at the same band edges, and found a gap of 1.77 eV. It ran on a coarse k-mesh. Its gap is corrected by the change in our DFT code's from that mesh to a finer one, which is +0.02 eV and is included in that figure.", "Moments in HSE06: Co 2.86 (2.77 before), Br3 0.17 (0.17 before), Br2 0.15 (0.15 before) μB, with a net moment of 0.00 μB per formula unit."], "run_times": {"this_calculation": ["Our DFT code, HSE06 single point with band energies (24 atoms, 2 k-points, bands at 2 k-points, spin-polarised): 55 s on 16 vCPUs (Intel Xeon)."]}}], "notes_on_the_results": {"notes": ["The gap with spin–orbit coupling is HSE06's, less the 0.02 eV that the coupling takes from the gap in r²SCAN+U+rVV10 on this structure.", "The remaining notes are on the crystal's structure and ground state.", "The crystal's relaxation began in space group R-3 with 12 atoms in the primitive cell, and didn't keep that symmetry."]}, "run_times": {"this_property": ["Our DFT code, HSE06 single point with band energies (24 atoms, 12 k-points, bands at 8 k-points, spin-polarised): 1.8 min on 32 vCPUs (Intel Xeon)."]}}